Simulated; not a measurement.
{"step": "Nb(CH3O)* → Nb* + CH3O*", "face": "NbSi₂(10-12)", "about": "Part of a network of reactions for the thermal atomic layer deposition of NbSi2 on itself. The slab was cut from the crystal at rev-vdW-DF2's lattice (a = 4.810, c = 6.607 Å), and is 7.6 Å thick, with its lowest 52% of atoms held and Si outermost. In rev-vdW-DF2 it had the lowest surface energy, by only 1 to 3%, of 24 endings of 6 low-index faces that aren't polar, each in its smallest cell, at chemical potentials midway between those of the film's equilibria with its two neighbouring solids. In rev-vdW-DF2's tests of this slab with Cl, CO and an adatom, a finer k-mesh than the energies' moved an energy of adsorption by up to 0.006 eV (0.5%), a wider cell (where the site was the same) by 0.01 eV (1.0%), and more held layers by 0.03 eV (2.5%), where the percentages are of those energies' mean size.", "method": "Plane-wave PAW DFT in our DFT code. rev-vdW-DF2 made the structures and vibrations, from starts that learned potentials proposed, and r²SCAN+rVV10, optB88-vdW and RPBE are single points on those structures. optB88-vdW is close kin to rev-vdW-DF2, so their agreement shows little, and RPBE has no dispersion, so it binds large fragments too weakly. A star marks what is adsorbed. Each fragment is alone in its cell on a clean face, where a film that grows is crowded and rough. Energies are electronic, with no zero-point energy unless they say so. The slab is Nb27Si60, with its lowest 45 atoms held, in a cell of 1.53 nm² by 25 Å, with a dipole correction. Its k-mesh is 2×2 shifted for structures and 3×3 shifted for energies, which are extrapolated from a Gaussian smearing of 0.2 eV. Each energy had a search for lower electronic states. rev-vdW-DF2's also tested for a magnet, and the other methods have spin only where it found one. Wavenumbers are with the slab held still, so by the reduced mass the stretch of a bond to one of its atoms is too low, by up to about half where that atom is much the lighter. Reactants and products are each at their lowest found, and apart, from runs that aren't among those timed here. Atoms count as bonded within 1.22 times the sum of their covalent radii plus 0.1 Å, and hollows of different stacking aren't told apart.", "search": "The learned potential PET-MAD began 18 scans and 40 guesses with the bonds half made, and refined the lowest, which it also tried at 24 other places. Another learned potential climbed from 32 copies of the lowest tops. DFT tried 2 of the lowest paths, and a lower one may exist. Moves between sites and conformers are taken to be faster than the step. One calculator jumped between all these structures, which is the likely cause of any warning on its trajectory's energy.", "known_errors": ["Against 15 barriers of small molecules on Ru, Rh, Ir and NiAl, derived from measurements (three are those of functionals that match molecular beams, one of them RPBE), the mean absolute error was 0.41 eV (46% of the mean size) in rev-vdW-DF2, 0.50 (55%) in r²SCAN+rVV10, 0.35 (39%) in optB88-vdW and 0.16 (18%) in RPBE. On average rev-vdW-DF2 put the 7 from the gas 0.56 eV (77%) too low, the 5 splittings on the surface 0.29 eV (31%) too low and the 3 recombinations 0.28 eV (22%) too high. In rev-vdW-DF2, 29 differences between them of over 0.2 eV (0.87 on average) were 58% off, and 86% had the right sign. So rev-vdW-DF2 missed our pass mark (0.2 eV and 25%, with differences under 50% off and 85% right in sign). RPBE met it. Trends between faces are barely tested. No measured case had a halogen, a precursor or a large ligand, or was on Mo or a silicide.", "In all 26 whole reactions that were checked against tabulated enthalpies (of metal halides, carbonyls and RuO₄), all four methods put the way from the gaseous precursor to the film too far uphill, by a mean 1.6 to 1.9 eV a molecule (47% to 57% of the mean size). Their spread doesn't show this error, and how it's shared among the steps is unknown.", "A random 162 steps were searched again on PET-MAD alone, about three times as hard and from another seed. In rev-vdW-DF2 its top was over 0.1 eV lower (about 14% of a typical barrier) in 24, and that much higher in 11. Only 10 of the lower ones were converged saddles that lead to the products, and those were at most 0.5 eV lower.", "As a test of the program alone, VASP made r²SCAN+rVV10 single points on the same structures for 1099 steps of smaller fragments without spin. Its barriers differed from our DFT code's by a mean 0.004 eV (0.6% of their mean size), and by at most 0.03."], "outcome": "The top is a saddle that was converged on DFT's forces, with a negative curvature along its mode. DFT relaxations from its two sides gave the structures before and after it. Those could stop at 0.05 eV/Å, so either may be a shelf and no true minimum.", "top_above_the_reactants_eV": {"rev-vdW-DF2": 1.21, "r²SCAN+rVV10": 1.11, "optB88-vdW": 1.19, "RPBE": 1.45, "range": "0.34 eV, 27% of their mean size (0.10 eV without RPBE)"}, "reaction_energy_eV": {"rev-vdW-DF2": 0.53, "r²SCAN+rVV10": 0.28, "optB88-vdW": 0.52, "RPBE": 0.91, "range": "0.63 eV, 112% of their mean size (0.25 eV without RPBE)", "signs": "agree"}, "rates": {"about": "By transition-state theory, at kT/h over the highest in free energy of the top and the two sides, with no tunnelling, diffusion or count of equivalent paths. Where two fragments meet, a constant is per site, and is to be multiplied by both coverages. The adsorbate's atoms vibrate harmonically on a rigid slab, with imaginary modes and those under 50 cm⁻¹ raised to that, which understates the entropy of what is loosely bound.", "°C": [200, 300, 400], "forward": {"rev-vdW-DF2_zero_point_change_to_the_top_eV": 0.0, "rev-vdW-DF2_prefactor_over_the_top_at_300_°C_per_s": "2.7e+11", "log10_rate_constant_per_s": {"rev-vdW-DF2": [-1.5, 0.7, 2.3], "r²SCAN+rVV10": [-0.4, 1.7, 3.1], "optB88-vdW": [-1.2, 1.0, 2.5], "RPBE": [-4.0, -1.3, 0.6], "range": [3.6, 3.0, 2.5], "range_without_RPBE": [1.1, 1.0, 0.8]}}, "backward": {"rev-vdW-DF2_zero_point_change_to_the_top_eV": -0.02, "rev-vdW-DF2_prefactor_over_the_top_at_300_°C_per_s": "4.1e+12", "log10_rate_constant_per_s": {"rev-vdW-DF2": [5.6, 6.8, 7.7], "r²SCAN+rVV10": [4.0, 5.5, 6.6], "optB88-vdW": [5.7, 6.9, 7.8], "RPBE": [7.0, 8.0, 8.7], "range": [3.0, 2.5, 2.1], "range_without_RPBE": [1.7, 1.4, 1.2]}}}, "in_rev-vdW-DF2": {"apart": {"Nb(CH3O)*": "Nb to 2 Nb and 5 Si", "Nb*": "Nb to 3 Nb and 6 Si", "CH3O*": "O to 1 Nb and 1 Si"}, "along_the_path": {"before": {"eV_against_the_top_on_the_structures_mesh": -0.04, "parting_Nb1–O6_Å": 2.3, "bonded": "Nb to 3 Nb and 5 Si; O to 1 Si"}, "top": {"eV_against_the_top_on_the_structures_mesh": 0.0, "parting_Nb1–O6_Å": 2.7, "bonded": "Nb to 3 Nb and 6 Si; O to 1 Si"}, "after": {"eV_against_the_top_on_the_structures_mesh": -0.21, "parting_Nb1–O6_Å": 3.6, "bonded": "Nb to 3 Nb and 6 Si; O to 1 Si"}}, "at_the_top": {"bonds_to_the_slab_Å": {"Nb1–Si(s)": [2.37, 2.49, 2.54, 2.71, 2.79, 3.22], "Nb1–Nb(s)": [2.77, 3.14, 3.48], "O6–Si(s)": [1.71]}, "own_bonds_Å": {"C2–H3": 1.1, "C2–H4": 1.1, "C2–H5": 1.1, "C2–O6": 1.44}, "bader_charge_e": -0.13, "bader_charges_e": {"Nb1": 0.67, "C2": 0.46, "H3": 0.01, "H4": 0.02, "H5": 0.03, "O6": -1.32}, "work_function_eV": {"clean": 4.98, "with_it": 4.62}, "d_band_centre_of_the_bonded_atoms_when_clean_eV": 0.59, "largest_move_of_a_slab_atom_Å": 0.86, "wavenumbers_cm-1": "30i 74 116 135 163 200 218 236 493 979 1127 1140 1413 1436 1439 2914 2984 3026", "structure_Å": "Nb1 0.00 0.00 -0.03; C2 -0.16 -2.54 2.72; H3 0.75 -2.84 2.18; H4 -0.76 -3.43 2.94; H5 0.10 -2.03 3.65; O6 -0.93 -1.62 1.92; Nb(s) 1.46 0.06 -3.19; Si(s) -0.94 -0.97 -2.39; Si(s) -0.22 1.70 -1.66; Nb(s) 0.86 -2.62 -1.52; Nb(s) -2.64 0.38 -0.76; Si(s) 2.41 -0.68 -0.45; Si(s) 2.12 1.82 -0.16; Si(s) -1.51 -1.95 0.34; Si(s) -1.66 2.75 0.11"}}, "notes_on_the_results": {"doubts": ["Nb* moves an atom of the slab by 0.81 Å, so it doesn't simply lie on the face as that was cut.", "The top moves an atom of the slab by 0.86 Å, so it doesn't simply lie on the face as that was cut."]}, "run_times": ["a search for a fragment's poses with the learned potential PET-MAD (93 atoms): 643 s on 16 vCPUs (Intel Xeon).", "a search for a step's saddles with the learned potential PET-MAD (93 atoms): 1,981 s on 16 vCPUs (AMD EPYC).", "rev-vdW-DF2 search for a saddle and its ends in our DFT code, with the learned potential PET-MAD choosing the steps, 2 runs (93 atoms): 825 to 1,106 s each on 16 vCPUs (Intel Xeon).", "rev-vdW-DF2 relaxation of a slab in our DFT code (87 atoms): 33 s on 16 vCPUs (AMD EPYC).", "rev-vdW-DF2 single point on a slab in our DFT code, with a search for lower electronic states, 3 runs (87 to 93 atoms): 16 to 812 s each on 16 vCPUs (AMD EPYC, Intel Xeon).", "r²SCAN+rVV10 single point on a slab in our DFT code, with a search for lower electronic states, 2 runs (87 to 93 atoms): 89 to 508 s each on 16 vCPUs (AMD EPYC, Intel Xeon).", "optB88-vdW single point on a slab in our DFT code, with a search for lower electronic states, 2 runs (87 to 93 atoms): 48 to 86 s each on 16 vCPUs (AMD EPYC).", "RPBE single point on a slab in our DFT code, with a search for lower electronic states, 2 runs (87 to 93 atoms): 24 to 34 s each on 16 vCPUs (AMD EPYC).", "searches for saddles and their ends with a learned potential, and not DFT (93 atoms): 34 s on one shared H100.", "rev-vdW-DF2 force constants of an adsorbate by finite differences in our DFT code (93 atoms): 583 s on 16 vCPUs (AMD EPYC)."]}